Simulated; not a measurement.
{"formula": "ScNi", "space_group": "Pm-3m", "property": "plasma frequency and Fermi velocity", "method": {"name": "r²SCAN", "program": "The DFT code and BoltzTraP2 26.3.1", "known_error": "In our tests on 28 metals, its plasma frequencies missed the measured ones by 13% in the median and were mostly too high, most of all in the magnets Fe and FeSn, at 1.7 and 2.6 times the measured."}, "notes": ["BoltzTraP2 interpolated the bands from 231 irreducible k-points. The sums over the Fermi surface are at 300 K, without spin–orbit coupling. The plasma frequency is Drude's, unscreened. All electrons are taken to have one mean free path λ, which isn't calculated. Correlations that make electrons heavier are left out."], "values": {"plasma_frequency_eV": 6.57, "rms_fermi_velocity_1e5_m_per_s": 6.26, "resistivity_times_mean_free_path_1e-16_ohm_m2": 7.18}, "structure": {"cell": {"a": 3.146}, "sites": [["Sc", "1a", 0, 0, 0], ["Ni", "1b", 0.5, 0.5, 0.5]], "relaxed_in": "r²SCAN", "starting_structure": "a measured one from the Crystallography Open Database"}, "ground_state": {"method": "r²SCAN", "program": "dft", "energy_above_hull_meV_per_atom": 0, "magnetic_order": "none"}, "run_times": {"this_property": ["r²SCAN single point with band energies, 3 runs (2 atoms, 1,372 k-points): from 2 s (bands at 110 k-points) to 5 s (bands at 320 k-points) on 4 vCPUs, summing to 10 s.", "BoltzTraP2, band interpolation and Boltzmann transport, 2 runs (2 atoms, 3 bands): 7 s (110 irreducible k-points) and 9 s (231 irreducible k-points) on 4 vCPUs (Intel Xeon).", "Together these used 1.7 vCPU-minutes."]}}